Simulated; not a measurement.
{"material": "amorphous SiO₂/largely crystalline HfO₂ with an oxide layer of 50% Bi and 50% Rb", "family": "dipole layers between amorphous silica and largely crystalline hafnia", "design": {"dopant": "Rb", "codopant": "Bi", "share": 50}, "added_cations_1e14_per_cm2": {"Bi": 3.63, "Rb": 3.63}, "method": "Learned potentials made this structure. NEP89 quenched the two films, and PET-MAD relaxed them, and then, with every mass set to 25 u, melted the middle of the stack at 5000 K, held it at 3200 K for 4.5 ps, cooled it to 1400 K in 9 ps and then to 100 K, and relaxed it. r²SCAN at 500 eV (PAW, Γ point, dipole correction) then relaxed it for up to 12 steps, towards 0.12 eV/Å. Atoms tagged 0 stayed where the potentials put them, and those tagged 2 moved as one body. The undoped stacks' and crystalline oxides' values were calculated beforehand in the DFT code, with the same PAW files. A threshold shift is the vacuum step of a blank, which is the same stack with a layer of HfO₂, less this stack's.", "check_against_measurements": "This method missed its check: for six elements, differences between mean shifts were 0.32 V off, where 0.25 was allowed and predicting no change gives 0.44. That supports a large change's direction, and not its size. The other quantities are unchecked. No measured shift was compared for Bi. No measured shift was compared for Rb.", "limits": "There is no silicon channel, gate metal or fixed charge, and the layer was put at the interface by hand. The potentials have no explicit long-range electrostatics. PET-MAD's energies favour large dipoles more than r²SCAN's do, so it probably exaggerates differences between layers. The slab's free faces can set its gap. The melt's height is fixed by an assumed volume for each oxide, which the added thickness mostly repeats.", "note": "This is one small glass. Its step scatters from glass to glass by 0.6 to 1.2 V, depending on the layer, so only the mean of many is a prediction. A state's shares are as the DFT code divides it among the atoms, and another division would give other shares.", "zero_of_the_shifts": "The blank only adds HfO₂ to HfO₂, which should shift nothing, yet its vacuum step lies 0.26 ± 0.05 V from that of the stack with no layer, for an unknown cause. So the zero of these shifts is unsure by about that much, and those from the blank were mostly more negative than the measured ones.", "threshold_shift_of_all_cells_V": {"mean": -1.422, "standard_error": 0.084, "cells": 125, "mean_from_the_stack_with_no_layer": -1.171}, "r2SCAN": {"vacuum_step_hafnia_less_silica_eV": -1.227, "slab_gap_eV": 3.685, "highest_filled_state_shares": {"O": 0.93, "Si": 0.04, "Hf": 0.0, "Rb": 0.02, "Bi": 0.0}, "lowest_empty_state_shares": {"O": 0.43, "Si": 0.01, "Hf": 0.07, "Rb": 0.02, "Bi": 0.47}, "threshold_shift_V": -0.453, "largest_force_left_eV_per_angstrom": 0.082, "dopants": {"Bi": {"effective_coordination_number": 3.42, "oxygen_bond_angstrom": 2.143, "share_of_its_oxygens_on_Si": 0.5, "share_of_its_oxygens_on_Hf": 0.42}, "Rb": {"effective_coordination_number": 6.1, "oxygen_bond_angstrom": 3.0, "share_of_its_oxygens_on_Si": 0.77, "share_of_its_oxygens_on_Hf": 0.23}}, "Si_O_Si_bridges": 44, "oxygens_on_one_Si": 9, "O_O_bonds": 0}, "structure_from_the_learned_potentials": {"cell_angstrom": [10.5, 10.5, 30.0], "elements": "O O Si O O Si O Si Si O O O Si O O O O O O O O O O Si O O O O O Si Si O Si Si O O O O Si O O O O Si Si O Si Si Si O O Si Si O Si O O O Si O O O Si O Si O O Si O O O Si O O Hf O O O Hf O Hf O O O O O O Hf O O Hf O O O O O Hf O Hf O Hf O Hf O Hf Hf O Hf Hf Hf O Hf O O Hf O O Hf O Hf O Hf O O O O O O O O Hf Hf O Hf O O O O Hf O Hf O O O Rb O Bi O Bi O Bi O O Rb O Rb O Rb Bi O", "tags": "1011100100000111101111000110011001011110001000101000001011010010000110101212212112111221121111211222112222122221212121221122122111121112222112121111111111111111", "positions_angstrom": [[6.506, 6.974, 11.23], [4.267, 9.809, 8.958], [1.704, 2.6, 13.575], [8.212, 2.773, 14.5], [1.209, 3.942, 14.382], [1.011, 0.326, 6.911], [6.202, 9.382, 7.038], [6.294, 10.458, 11.87], [4.406, 6.244, 7.38], [1.91, 1.123, 5.809], [3.037, 5.492, 7.77], [6.726, 3.792, 5.35], [10.164, 8.204, 6.798], [1.181, 6.73, 10.185], [0.859, 1.394, 14.167], [1.442, 2.792, 11.936], [8.129, 2.713, 11.845], [7.624, 4.59, 7.768], [2.201, 9.178, 10.522], [5.078, 7.214, 13.531], [8.375, 4.8, 17.618], [2.626, 1.221, 10.166], [8.337, 10.475, 8.028], [10.288, 6.881, 9.34], [7.386, 8.302, 9.077], [1.996, 3.809, 9.548], [7.691, 9.339, 11.476], [5.408, 3.419, 7.632], [9.9, 5.67, 8.334], [2.162, 7.66, 11.203], [5.128, 7.551, 11.942], [10.489, 1.35, 7.616], [3.357, 1.663, 6.336], [2.5, 2.759, 10.683], [8.288, 2.269, 6.696], [3.338, 2.462, 13.77], [3.943, 3.169, 11.332], [9.169, 7.339, 17.229], [7.667, 7.964, 10.618], [9.252, 4.658, 5.846], [2.946, 2.609, 7.617], [0.332, 9.541, 6.185], [5.257, 9.16, 11.838], [2.288, 4.052, 7.946], [7.985, 3.82, 6.378], [8.599, 2.178, 9.332], [7.425, 2.357, 10.421], [4.647, 9.438, 7.417], [2.783, 10.257, 9.486], [0.233, 6.815, 6.163], [1.908, 10.267, 8.135], [6.268, 4.406, 8.621], [8.918, 1.454, 7.935], [4.84, 5.424, 6.014], [8.601, 5.982, 16.512], [10.433, 8.205, 8.412], [3.736, 7.113, 11.193], [4.83, 0.846, 12.351], [7.622, 9.087, 7.692], [9.115, 7.144, 10.499], [4.16, 0.255, 6.564], [5.475, 5.844, 8.588], [7.392, 2.275, 13.247], [4.175, 7.852, 7.17], [10.364, 5.351, 6.802], [8.543, 8.26, 6.639], [1.026, 4.237, 6.944], [4.526, 2.376, 12.647], [5.899, 3.026, 13.264], [4.233, 2.712, 5.42], [6.582, 0.991, 10.565], [5.255, 3.833, 6.035], [7.208, 6.478, 15.79], [6.665, 0.715, 24.59], [7.001, 2.508, 20.462], [6.668, 4.214, 24.6], [1.414, 0.713, 24.59], [5.608, 2.566, 19.011], [2.71, 9.455, 24.221], [5.788, 9.03, 18.903], [6.775, 5.908, 20.565], [9.435, 2.462, 22.83], [5.585, 0.601, 20.778], [2.839, 0.719, 20.769], [2.837, 7.651, 20.804], [9.107, 7.714, 24.642], [6.713, 5.961, 22.638], [4.266, 4.124, 19.127], [5.564, 4.18, 20.998], [6.71, 9.464, 22.632], [1.501, 6.004, 20.506], [0.337, 0.673, 21.049], [10.418, 6.023, 19.222], [5.532, 7.726, 21.0], [6.714, 2.471, 22.636], [0.747, 4.21, 17.491], [9.693, 4.051, 19.037], [1.462, 5.959, 22.638], [2.712, 2.458, 24.224], [6.666, 7.716, 24.591], [6.986, 9.434, 20.511], [0.315, 4.155, 20.931], [7.962, 9.461, 24.216], [4.182, 9.457, 22.83], [0.048, 0.712, 23.116], [7.962, 2.46, 24.22], [8.092, 0.713, 20.899], [7.962, 5.961, 24.223], [2.711, 5.956, 24.225], [0.047, 7.711, 23.117], [3.855, 7.708, 24.648], [4.271, 0.755, 19.16], [3.86, 4.207, 24.65], [0.344, 2.274, 19.072], [5.296, 7.709, 23.12], [0.304, 7.808, 20.96], [4.184, 5.959, 22.837], [9.552, 0.706, 19.488], [1.414, 7.708, 24.593], [0.051, 4.212, 23.12], [3.107, 2.375, 18.918], [1.767, 9.471, 20.537], [9.107, 0.709, 24.641], [9.434, 9.463, 22.825], [5.418, 5.937, 19.06], [3.855, 0.703, 24.643], [1.464, 2.468, 22.637], [0.377, 9.552, 19.006], [2.803, 4.328, 20.512], [4.682, 7.812, 16.656], [4.193, 7.665, 19.307], [5.301, 4.211, 23.124], [8.325, 9.641, 18.9], [1.745, 2.463, 20.504], [4.94, 0.416, 17.221], [4.187, 2.461, 22.837], [1.46, 9.459, 22.634], [9.11, 4.21, 24.644], [5.296, 0.709, 23.118], [8.029, 7.531, 20.321], [9.616, 7.921, 19.091], [1.418, 4.211, 24.598], [3.222, 9.447, 19.008], [9.435, 5.961, 22.834], [3.029, 9.732, 14.033], [6.532, 3.666, 10.015], [10.104, 3.215, 15.625], [7.172, 0.647, 13.164], [2.098, 5.545, 16.758], [2.65, 6.319, 18.706], [5.216, 6.184, 15.362], [9.591, 5.331, 15.395], [1.536, 7.781, 12.638], [6.121, 2.776, 16.33], [8.069, 4.356, 20.396], [10.2, 5.645, 12.706], [3.878, 4.472, 17.15], [10.254, 10.395, 12.019], [6.197, 9.329, 16.874], [8.376, 2.302, 18.909]]}, "structure_after_r2SCAN": {"cell_angstrom": [10.5, 10.5, 30.0], "elements": "O O Si O O Si O Si Si O O O Si O O O O O O O O O O Si O O O O O Si Si O Si Si O O O O Si O O O O Si Si O Si Si Si O O Si Si O Si O O O Si O O O Si O Si O O Si O O O Si O O Hf O O O Hf O Hf O O O O O O Hf O O Hf O O O O O Hf O Hf O Hf O Hf O Hf Hf O Hf Hf Hf O Hf O O Hf O O Hf O Hf O Hf O O O O O O O O Hf Hf O Hf O O O O Hf O Hf O O O Rb O Bi O Bi O Bi O O Rb O Rb O Rb Bi O", "tags": "1011100100000111101111000110011001011110001000101000001011010010000110101212212112111221121111211222112222122221212121221122122111121112222112121111111111111111", "positions_angstrom": [[6.505, 6.905, 11.18], [4.267, 9.809, 8.958], [1.729, 2.475, 13.534], [8.093, 2.563, 14.526], [1.216, 3.723, 14.451], [1.011, 0.326, 6.911], [6.202, 9.382, 7.038], [6.265, 10.38, 11.815], [4.406, 6.244, 7.38], [1.91, 1.123, 5.809], [3.037, 5.492, 7.77], [6.726, 3.792, 5.35], [10.164, 8.204, 6.798], [1.188, 6.706, 10.154], [0.903, 1.208, 14.021], [1.448, 2.81, 11.929], [8.118, 2.632, 11.848], [7.624, 4.59, 7.768], [2.208, 9.136, 10.499], [5.08, 7.06, 13.474], [8.15, 4.132, 17.358], [2.58, 1.197, 10.167], [8.337, 10.475, 8.028], [10.288, 6.881, 9.34], [7.386, 8.302, 9.077], [1.979, 3.8, 9.538], [7.668, 9.283, 11.461], [5.408, 3.419, 7.632], [9.9, 5.67, 8.334], [2.172, 7.618, 11.173], [5.123, 7.46, 11.902], [10.489, 1.35, 7.616], [3.357, 1.663, 6.336], [2.48, 2.742, 10.66], [8.288, 2.269, 6.696], [3.358, 2.362, 13.717], [3.94, 3.134, 11.279], [8.683, 6.762, 17.118], [7.659, 7.914, 10.603], [9.252, 4.658, 5.846], [2.946, 2.609, 7.617], [0.332, 9.541, 6.185], [5.248, 9.068, 11.842], [2.288, 4.052, 7.946], [7.985, 3.82, 6.378], [8.599, 2.178, 9.332], [7.414, 2.322, 10.411], [4.647, 9.438, 7.417], [2.78, 10.24, 9.487], [0.233, 6.815, 6.163], [1.908, 10.267, 8.135], [6.268, 4.406, 8.621], [8.918, 1.454, 7.935], [4.84, 5.424, 6.014], [8.33, 5.382, 16.316], [10.433, 8.205, 8.412], [3.731, 7.047, 11.136], [4.789, 0.769, 12.233], [7.622, 9.087, 7.692], [9.12, 7.124, 10.498], [4.16, 0.255, 6.564], [5.475, 5.844, 8.588], [7.337, 2.165, 13.213], [4.175, 7.852, 7.17], [10.364, 5.351, 6.802], [8.543, 8.26, 6.639], [1.026, 4.237, 6.944], [4.511, 2.293, 12.562], [5.869, 2.951, 13.188], [4.233, 2.712, 5.42], [6.592, 0.94, 10.525], [5.255, 3.833, 6.035], [6.956, 5.717, 15.491], [6.304, 0.103, 24.414], [6.625, 1.912, 20.288], [6.307, 3.603, 24.424], [1.052, 0.101, 24.415], [5.245, 1.964, 18.828], [2.348, 8.844, 24.046], [5.404, 8.486, 18.745], [6.413, 5.309, 20.4], [9.074, 1.851, 22.655], [5.22, 0.006, 20.597], [2.486, 0.114, 20.563], [2.479, 7.069, 20.668], [8.745, 7.103, 24.467], [6.352, 5.35, 22.462], [3.896, 3.528, 18.931], [5.206, 3.574, 20.82], [6.348, 8.853, 22.457], [1.155, 5.404, 20.335], [-0.02, 0.076, 20.868], [10.054, 5.437, 19.064], [5.174, 7.13, 20.836], [6.353, 1.86, 22.46], [0.536, 3.676, 17.419], [9.351, 3.449, 18.876], [1.1, 5.347, 22.462], [2.35, 1.847, 24.048], [6.304, 7.104, 24.416], [6.619, 8.846, 20.351], [-0.042, 3.541, 20.75], [7.6, 8.85, 24.041], [3.82, 8.846, 22.655], [-0.314, 0.101, 22.941], [7.601, 1.849, 24.045], [7.735, 0.113, 20.741], [7.601, 5.35, 24.048], [2.349, 5.345, 24.05], [-0.314, 7.1, 22.942], [3.494, 7.097, 24.473], [3.916, 0.142, 18.959], [3.498, 3.595, 24.474], [-0.013, 1.663, 18.866], [4.934, 7.097, 22.945], [-0.057, 7.209, 20.789], [3.823, 5.348, 22.662], [9.181, 0.108, 19.324], [1.052, 7.097, 24.418], [-0.311, 3.6, 22.945], [2.75, 1.766, 18.718], [1.403, 8.867, 20.355], [8.745, 0.098, 24.466], [9.072, 8.851, 22.649], [5.072, 5.342, 18.902], [3.493, 0.092, 24.468], [1.103, 1.857, 22.461], [0.006, 8.944, 18.83], [2.441, 3.712, 20.332], [4.471, 7.189, 16.477], [3.848, 7.073, 19.176], [4.94, 3.6, 22.949], [7.943, 9.053, 18.733], [1.391, 1.854, 20.308], [4.597, -0.177, 16.995], [3.825, 1.85, 22.661], [1.099, 8.848, 22.459], [8.748, 3.598, 24.468], [4.934, 0.098, 22.943], [7.656, 6.943, 20.173], [9.236, 7.322, 18.952], [1.056, 3.6, 24.423], [2.846, 8.831, 18.818], [9.073, 5.35, 22.658], [3.03, 9.608, 14.176], [6.536, 3.647, 10.01], [10.036, 2.768, 15.548], [7.093, 0.549, 13.129], [1.819, 5.052, 16.591], [2.346, 5.719, 18.598], [4.957, 5.678, 15.051], [9.523, 4.904, 15.317], [1.544, 7.724, 12.608], [5.904, 2.248, 16.212], [7.706, 3.776, 20.188], [10.235, 5.518, 12.697], [3.57, 3.926, 16.96], [10.266, 10.208, 11.985], [5.908, 8.75, 16.727], [8.009, 1.708, 18.76]]}, "run_times": ["melt and quench of 2 cells with the learned potential PET-MAD, 64 runs (160 atoms): 1,852 to 6,949 s each on 4 vCPUs (AMD EPYC, Intel Xeon).", "r²SCAN relaxation, 125 runs (160 atoms): 99 to 931 s each on 16 vCPUs (AMD EPYC, Intel Xeon).", "HSE06 single point, 3 runs (160 atoms): 389 to 431 s each on 16 vCPUs (AMD EPYC)."]}